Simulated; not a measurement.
{"formula": "YCrS3", "space_group": "Pnma", "property": "electronic permittivity and Born charges", "method": {"name": "HSE06 perturbation theory, with the ions held, on the structure from r²SCAN, in its magnetic order", "program": "dft", "known_error": "In our tests of HSE06 on 15 magnetic insulators, beside four in which it gave no value or didn't finish, the electronic permittivity was typically 6% from the measured one, and no crystal's mean error was much over 10%, except in two compounds of Eu, whose values were 20 and 51% too high."}, "notes": ["The indices and the reflectance, at normal incidence, hold well below the gap and above the vibrations, and the polarisability is by Clausius and Mossotti's relation. A single permittivity is a mean over directions, and the single index and the reflectance follow from the mean electronic permittivity. The principal indices are listed lowest first, and the birefringence is their spread.", "Tensors have x along a and y in the plane of a and b, and a Born tensor is that of the atom at its site's listed position, with a row for each direction of the field. An element's sites are numbered in the structure's order.", "The structure's stability wasn't tested in HSE06.", "The remaining notes are on the crystal's structure and ground state.", "r²SCAN can choose the wrong magnetic order, or give one to a crystal that really has none."], "caution": "Some of these results are doubtful; see the notes after them.", "structure": {"cell": {"a": 6.785, "b": 9.063, "c": 6.201}, "sites": [["Y", "4c", 0.1023, 0.25, 0.4594], ["Cr", "4a", 0, 0, 0], ["S", "4c", 0.4679, 0.25, 0.6268], ["S", "8d", 0.1876, 0.5582, 0.6778]], "relaxed_in": "r²SCAN", "starting_structure": "a calculated one from the Alexandria database"}, "values": {"electronic_permittivity": 8.48, "refractive_index": 2.91, "principal_refractive_indices": [2.838, 2.938, 2.961], "birefringence": 0.123, "reflectance_below_the_gap": 0.239, "electronic_polarisability_Å3_per_formula_unit": 16.2, "electronic_permittivity_tensor": [[8.76, 0, 0], [0, 8.63, 0], [0, 0, 8.05]], "born_charges_e": [{"site": "Y", "mean": 3.92, "tensor": [[4.08, 0, 0.2], [0, 3.78, 0], [0.21, 0, 3.89]]}, {"site": "Cr", "mean": 3.02, "tensor": [[3.39, -0.15, -0.55], [-0.37, 3.08, -0.82], [0.5, 0.61, 2.59]]}, {"site": "S1", "mean": -2.24, "tensor": [[-1.65, 0, -0.63], [0, -3.17, 0], [-0.4, 0, -1.92]]}, {"site": "S2", "mean": -2.35, "tensor": [[-2.92, 0.11, 0.75], [0.03, -1.85, -0.37], [0.62, -0.41, -2.28]]}]}, "ground_state": {"method": "r²SCAN", "program": "dft", "energy_above_hull_meV_per_atom": 19, "magnetic_order": "ferromagnetic", "kind_of_order_is_decided_in_this_method": false}, "notes_on_the_results": {"notes": ["Where the gap without exact exchange is narrow or closed, as it is here, HSE06's electronic permittivity can be far off.", "The remaining notes are on the crystal's structure and ground state.", "The magnetic order is undecided, since the lowest states are too close to rank with confidence.", "The gap depends on the order: in r²SCAN and on the same k-points, another state, with opposed spins and no net moment, has a gap that is 0.23 eV wider.", "Without a U, the gap in r²SCAN of a compound with moments on an open d shell can be several times too narrow."]}, "run_times": {"this_property": ["HSE06 single point (20 atoms, 24 k-points, spin-polarised): 52 s on 16 vCPUs (AMD EPYC).", "HSE06 DFPT permittivity and Born charges with their ground state (20 atoms, 24 k-points, further k-points of its own for the field's response, spin-polarised): 9.1 min on 32 vCPUs (AMD EPYC).", "Together these used 5.1 vCPU-hours."]}}